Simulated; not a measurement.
{"formula": "Sr2Mn3Bi2O2", "space_group": "I4/mmm", "property": "band gap", "method": {"name": "HSE06, without phonons or spin–orbit coupling", "program": "dft", "known_error": "In our tests on 44 magnetic insulators of 3d metals, HSE06 missed the measured gap, mostly an edge of absorption, by 0.7 eV on average, and was usually too wide."}, "notes": ["Whether the gap is direct is judged in the zone of the magnetic cell, which is twice as large as the crystal's primitive cell and folds its bands.", "Spin–orbit coupling, which is left out, may narrow or close this gap.", "In our tests on 266 insulators with bismuth, it took 0.45 eV off the gap in the median, and up to 1.7.", "HSE06 can hold up moments and open a false gap in a compound that is really a metal, as many with one d electron or a mixed valence are.", "HSE06 with spin–orbit coupling isn't set up here for magnets.", "The remaining notes are on the crystal's structure and ground state.", "r²SCAN can give a metal moments that are too large, or that the real one lacks, and can choose the wrong order.", "r²SCAN's large moments on Mn made several metals' volumes over 5% too large in our tests."], "caution": "The crystal's structure or ground state is in some doubt; see the notes after the results.", "values": {"band_gap_eV": 0.22, "gap_type": "direct", "least_direct_gap_eV": 0.22, "band_gap_with_spin_orbit_eV": null}, "structure": {"cell": {"a": 4.264, "c": 20.61}, "sites": [["Sr", "4e", 0, 0, 0.4226], ["Mn", "2a", 0, 0, 0], ["Mn", "4d", 0, 0.5, 0.25], ["Bi", "4e", 0, 0, 0.1623], ["O", "4c", 0, 0.5, 0]], "relaxed_in": "r²SCAN", "starting_structure": "a calculated one from the Materials Project"}, "ground_state": {"method": "r²SCAN", "program": "dft", "energy_above_hull_meV_per_atom": 4, "band_gap_eV": 0.0, "band_gap_with_spin_orbit_eV": 0.0, "magnetic_order": "antiferromagnetic"}, "notes_on_the_results": {"notes": ["The remaining notes are on the crystal's structure and ground state.", "In its magnetic order, a distortion strains the crystal by up to 0.3%, which is averaged out in the structure that is given.", "The ground state's bands, in r²SCAN, touch or overlap only slightly, and that functional can close a real gap."]}, "run_times": {"this_property": ["HSE06 single point with band energies, 2 runs (18 atoms, 50 k-points, spin-polarised): 68 s (bands at 4 k-points) and 74 s (bands at 9 k-points) on 32 vCPUs (AMD EPYC).", "PBEsol+U single point, 2 runs (18 atoms, 12 k-points, spin-polarised): 9 to 11 s each on 4 vCPUs (AMD EPYC).", "PBEsol+U search for the lowest filling of the orbitals (18 atoms, 12 k-points, spin-polarised, light settings): 10 s on 4 vCPUs (AMD EPYC).", "HSE06 single point with band energies (18 atoms, 50 k-points, bands at 9 k-points, spin-polarised): 9.3 min on 32 vCPUs (AMD EPYC).", "Together these used 6.3 vCPU-hours."]}}